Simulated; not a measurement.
{"formula": "NaIrAs", "space_group": "P4/nmm", "property": "optical response and colour of a metal", "method": {"name": "r²SCAN", "program": "dft", "known_error": "In our tests on 21 metals, its reflectance near 633 nm missed the measured one by 4 percentage points in the median, but by 19 to 28 in copper, TiN and AuAl₂, and in an earlier test by 38 in VN."}, "notes": ["The spectrum is that of independent particles, without local fields or spin–orbit coupling. The free electrons' damping isn't calculated, but taken as 0.1 eV. The transitions between bands are smeared by 0.1 eV, and their lifetimes, which would smooth peaks and dips, are left out.", "A reflectance is a flat surface's at normal incidence, and the colour is that of its mirror reflection in daylight. They and ε are means over polarisations. The film is free-standing and has that mean ε, and the sunlight is AM1.5G. The sphere is far smaller than the wavelength, and a value for a range is a mean over photon energy. The dip is the lowest clear local minimum from 390 to 750 nm, and its place is only rough.", "The lowest plasmon is taken as the first energy at which ε₁ rises through zero with an ε₂ under 2, or under 5 if that zero is sharp. The strongest peak of energy loss can lie far higher. Over 8 eV ε₁ often grazes zero, so the plasmon can be many eV wide, and another zero could have counted. Its energy hasn't been tested against measurement."], "values": {"unscreened_plasma_energy_of_free_electrons_eV": 3.59, "least_unscreened_plasma_energy_over_polarisations_eV": 2.85, "polarisation_of_plasmon_and_onset": "across c", "lowest_plasmon_eV": 17.49, "interband_onset_eV": null, "reflectance_percent": {"450 nm": 39, "550 nm": 35, "633 nm": 32, "650 nm": 30}, "permittivity_at_633_nm": {"ε1": 8.6, "ε2": 8.4}, "dip_in_reflectance": {"wavelength_nm": 690, "reflectance_percent": 28}, "interband_ε2": {"0.5 eV": 1.3, "0.75 eV": 3.1, "1 eV": 9.5, "1.25 eV": 14, "1.5 eV": 9.2, "2 eV": 9.0, "3 eV": 10, "5 eV": 5.0}, "colour_CIELAB": {"L*": 66, "a*": -3, "b*": -4, "C*": 5}, "sunlight_absorbed_by_an_opaque_piece_percent": 61, "daylight_through_a_10_nm_film_percent": 39, "width_of_hyperbolic_range_eV": 0.0, "absorption_of_a_small_sphere_in_water_um2_per_um3": {"400 to 700 nm": 13, "700 to 1350 nm": 9.1}, "mean_interband_ε2_from_800_to_2500_nm": 8.1}, "structure": {"origin_choice": 2, "cell": {"a": 4.053, "c": 6.973}, "sites": [["Na", "2c", 0.25, 0.25, 0.3439], ["Ir", "2a", 0.75, 0.25, 0], ["As", "2c", 0.25, 0.25, 0.7943]], "relaxed_in": "r²SCAN", "starting_structure": "a calculated one from the Alexandria database"}, "ground_state": {"method": "r²SCAN", "program": "dft", "energy_above_hull_meV_per_atom": 20, "magnetic_order": "none"}, "notes_on_the_results": {"notes": ["The free electrons' plasma energy is 3.59 eV (3.9 across c and 2.9 along c). The plasmon is given for light polarised across c, where the crystal conducts best. That polarisation's ε₁ first rises through zero at 0.82 eV, but with an ε₂ of 8.6 that is too damped to count as a plasmon. The lowest zero that is sharp, or has little loss, is the plasmon at 17.49 eV. By axis, the lowest plasmons are: none under 8 eV (a zero at 0.82 eV is too damped) across c and 0.79 eV along c.", "Up to 8 eV, the mean ε₂ of the transitions between bands has local peaks of 15 at 1.3 eV, 12 at 2.6 eV, 10 at 4.0 eV and 7.1 at 5.8 eV. For light polarised across c, the ε₂ of the transitions between bands is already over 1 at 0.3 eV, the lowest energy that is looked at, so no onset is given. A clear window, in which it stays under 1 just above the plasmon, is looked for only where the plasmon lies under 5 eV.", "At 633 nm, by axis, ε is 11 + 11i across c and 4.5 + 2.7i along c. Depending on the polarisation, it reflects 39% across c and 17% along c, a contrast of 22 points.", "Between 0.5 and 5 eV, a small sphere of it in water absorbs with its most prominent peak at 0.74 eV, where its cross-section for each volume is 14 μm² per μm³ and ε is −2.6 + 3.3i for the polarisation that absorbs most. By 5 eV that cross-section has risen further, to 61. The sphere's plasmon needs ε₁ near −3.5 and a small ε₂.", "From 4.05 eV to 6.76 eV, ε₁ is negative for one polarisation and positive for another, and that is the widest of several such stretches. But to count as hyperbolic it has to be larger in size than ε₂ in both, and no such range is 0.05 eV wide. Within that stretch it comes nearest at 4.48 eV, where ε is −3.6 + 8.0i across c and 5.0 + 3.7i along c."]}, "run_times": {"this_property": ["r²SCAN single point with independent-particle optics (6 atoms, 512 k-points, 86 bands, k·p interpolation between the k-points): 59 s on 4 vCPUs (Intel Xeon)."]}}